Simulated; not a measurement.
{"formula": "HgCdSe2", "space_group": "Cm", "property": "second-order optical susceptibility", "method": {"name": "r²SCAN perturbation theory to third order, for the electrons at low frequency with the ions held, on the structure from r²SCAN+rVV10", "program": "The DFT code, with our own scripts for the figures over directions", "known_error": "The error of these figures isn't known, since our tests against measurement counted no such run."}, "notes": ["The response has local fields but no excitons, and keeps r²SCAN's own gap, which is about 0.2 eV on its k-mesh, though a mesh can miss the band edges.", "A direction in square brackets is a lattice vector's.", "If spin–orbit coupling, which this response leaves out, makes the real gap narrower than r²SCAN's is without it, the electrons' response is probably larger, and if it closes or inverts the gap these values don't hold.", "The remaining notes are on the crystal's structure and ground state.", "The ground state's two gaps alone don't show whether spin–orbit coupling has inverted the bands."], "caution": "Some of these results are doubtful; see the notes after them.", "values": {"powder_d_pm_per_V": null, "largest_d_with_pump_and_harmonic_polarised_alike_pm_per_V": null}, "structure": {"cell": {"a": 16.008, "b": 4.331, "c": 7.487, "beta": 117.76}, "sites": [["Hg", "2a", 0, 0, 0], ["Hg", "2a", 0.249, 0, 0.5837], ["Cd", "2a", 0.4988, 0, 0.4993], ["Cd", "2a", 0.7498, 0, 0.0858], ["Se", "2a", 0.0607, 0, 0.3967], ["Se", "2a", 0.312, 0, 0.3114], ["Se", "2a", 0.563, 0, 0.8946], ["Se", "2a", 0.8118, 0, 0.8143]], "relaxed_in": "r²SCAN+rVV10", "starting_structure": "a calculated one from the Alexandria database"}, "ground_state": {"method": "r²SCAN+rVV10", "program": "dft", "energy_above_hull_meV_per_atom": 19, "magnetic_order": "none"}, "notes_on_the_results": {"notes": ["This run failed a check, so its figures are only in these notes, as calculated, and aren't given as values. In r²SCAN+rVV10 the gap is only 0.17 eV, under our limit of 0.3 eV, below which a response of third order may be far off. In r²SCAN+rVV10 the least direct gap is only 0.17 eV, under our limit of 0.7 eV, below which a response of third order depends strongly on the gap, and may not be converged.", "d = χ⁽²⁾/2 in pm/V, with x along a, y along b and z normal to both: d₁₁ = −313, d₃₃ = −179, d₃₁ = −104, d₁₃ = −91.1, d₁₂ = −87.7, d₃₂ = −79.8, and symmetry gives the rest.", "Kurtz and Perry's root mean square over orientations, as for a powder, is 225 pm/V. With the pump and its harmonic polarised alike, d reaches 402 pm/V, along [101].", "The electrons' refractive index at low frequency is 3.062 for light polarised at θ = 84° from z and φ = 180° from x; 3.106 at θ = 6° from z and φ = 0° from x; 3.144 along b (x lies along a, and z is normal to a and b). Miller's ratio, the powder's d over the cube of the mean susceptibility of 8.64, is 0.349 pm/V. The run bounds its own numerical error at 0.68 pm/V in an entry of d.", "The remaining notes are on the crystal's structure and ground state.", "In r²SCAN+rVV10, a gap as narrow as this crystal's is often half the real one, or less."]}, "run_times": {"this_property": ["r²SCAN DFPT Raman tensors and χ⁽²⁾ with their ground state (8 atoms, 108 k-points, 600-point k-mesh for the density and further k-points of its own for the field's response): 54 min on 16 vCPUs (Intel Xeon)."]}}